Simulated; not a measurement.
{"formula": "GeSiAsP", "space_group": "P3m1", "property": "phonon spectrum", "method": {"name": "harmonic phonons by finite displacements in r²SCAN+rVV10", "program": "The DFT code for the forces and phonopy 4.13 for the interpolation, with our own scripts for the force constants and sums", "known_error": "In our tests of r²SCAN on insulators without moments, the highest optical frequency at Γ, without any longitudinal shift, was typically 1.3% from the measured one (91 crystals) and the entropy at 298 K 1.2% (62), with nine in ten within about 6 and 4%, but one soft polar mode was 30% too low."}, "notes": ["The force constants are from frozen waves at 8 distinct wavevectors, on a superlattice that is at least 14 Å across.", "The LO–TO splitting is from Born charges and ε∞ found by perturbation theory with r²SCAN.", "The optical frequencies at Γ are without the shift of the longitudinal modes.", "The sums over the modes are given whether or not the crystal survives to each temperature, and leave out anharmonicity and thermal expansion.", "An instability between the calculated wavevectors could be missed, as could a weak one to a uniform strain.", "The Debye temperature is that of a Debye spectrum with the same mean frequency, and can lie far from the usual one, which rests on the sound waves.", "The dispersion's lines are in the reciprocal axes of the conventional cell, and run from Γ up to the wave that doubles the primitive cell. A point with * is interpolated, which is least sure for the lowest branches, and can make a real mode imaginary. At ζ = 0 the longitudinal modes have their shift for that direction."], "caution": "The crystal's structure or ground state is in some doubt; see the notes after the results.", "structure": {"cell": {"a": 3.648, "c": 7.765}, "sites": [["Ge", "1a", 0, 0, 0], ["Si", "1a", 0, 0, 0.3059], ["As", "1b", "1/3", "2/3", 0.8506], ["P", "1c", "2/3", "1/3", 0.4272]], "relaxed_in": "r²SCAN+rVV10", "starting_structure": "a calculated one from the Alexandria database"}, "values": {"has_imaginary_modes": false, "highest_frequency_cm-1": 474, "optical_frequencies_at_gamma_cm-1": [88, 88, 190, 279, 279, 307, 453, 453, 472], "highest_longitudinal_frequency_at_gamma_cm-1": 473, "frequencies_at_zone_boundary_cm-1": {"A": [22, 22, 35, 88, 88, 184, 279, 279, 308, 453, 453, 474], "L": [77, 77, 111, 164, 204, 249, 270, 277, 321, 408, 411, 468], "M": [79, 85, 103, 165, 200, 250, 270, 275, 320, 407, 408, 470]}, "dispersion_cm-1": {"(ζ, 0, 0)": {"ζ = 0": [0, 0, 0, 88, 88, 190, 279, 283, 307, 453, 466, 472], "ζ = 1/8*": [27, 43, 73, 104, 135, 186, 276, 283, 295, 444, 454, 471], "ζ = 1/4": [59, 71, 113, 139, 184, 207, 271, 271, 291, 424, 426, 473], "ζ = 3/8*": [80, 80, 109, 161, 196, 236, 269, 278, 306, 409, 410, 471], "ζ = 1/2": [79, 85, 103, 165, 200, 250, 270, 275, 320, 407, 408, 470]}, "(ζ, ζ, 0)": {"ζ = 0": [0, 0, 0, 88, 88, 190, 279, 283, 307, 453, 466, 472], "ζ = 1/6*": [60, 96, 109, 170, 184, 210, 268, 275, 286, 410, 435, 461], "ζ = 1/4": [81, 104, 119, 189, 222, 228, 263, 275, 296, 393, 416, 449], "ζ = 1/3*": [92, 107, 125, 193, 230, 243, 253, 278, 298, 380, 410, 443], "ζ = 1/2": [79, 85, 103, 165, 200, 250, 270, 275, 320, 407, 408, 470]}, "(0, 0, ζ)": {"ζ = 0": [0, 0, 0, 88, 88, 190, 279, 279, 307, 453, 453, 473], "ζ = 1/8*": [8, 8, 13, 88, 88, 189, 279, 279, 307, 453, 453, 474], "ζ = 1/4*": [16, 16, 25, 88, 88, 187, 279, 279, 308, 453, 453, 474], "ζ = 3/8*": [20, 20, 33, 88, 88, 185, 279, 279, 308, 453, 453, 474], "ζ = 1/2": [22, 22, 35, 88, 88, 184, 279, 279, 308, 453, 453, 474]}}, "density_of_states": {"bin_width_cm-1": 25, "percent_of_modes": [0, 2, 4, 10, 10, 2, 3, 9, 4, 5, 11, 10, 3, 0, 0, 2, 10, 5, 8]}, "mean_frequency_cm-1": 248, "mean_frequency_by_element_cm-1": {"Ge": 202, "Si": 334, "As": 178, "P": 278}, "debye_temperature_of_the_mean_frequency_K": 476, "widest_gap_cm-1": 57, "branch_groups": [{"branches": 9, "range_cm-1": [0, 321], "kinetic_energy_percent": {"As": 33, "Ge": 32, "P": 22, "Si": 13}}, {"branches": 3, "range_cm-1": [378, 474], "kinetic_energy_percent": {"Si": 62, "P": 34}}], "zero_point_energy_meV_per_atom": 46.1, "vibrational_free_energy_meV_per_atom": {"50 K": 46, "100 K": 43, "200 K": 29, "298 K": 6, "600 K": -105, "1000 K": -310}, "vibrational_entropy_J_per_K_mol_atoms": {"50 K": 2.6, "100 K": 8.0, "200 K": 18.4, "298 K": 26.6, "600 K": 42.7, "1000 K": 55.2}, "isochoric_heat_capacity_J_per_K_mol_atoms": {"50 K": 4.8, "100 K": 11.2, "200 K": 18.8, "298 K": 21.7, "600 K": 24.0, "1000 K": 24.6}, "isochoric_specific_heat_at_298_K_J_per_g_K": 0.42, "mean_on_site_force_constant_N_per_m": {"Ge": 221, "Si": 213, "As": 176, "P": 168}, "rms_displacement_along_one_axis_at_298_K_Å": {"Ge": 0.1, "Si": 0.097, "As": 0.102, "P": 0.098}, "rms_displacement_along_one_axis_at_0_K_Å": {"Ge": 0.042, "Si": 0.05, "As": 0.043, "P": 0.051}, "rms_displacement_by_axis_at_298_K_Å": {"Ge": {"c": 0.12, "perpendicular to c": 0.088}, "Si": {"c": 0.118, "perpendicular to c": 0.084}, "As": {"c": 0.119, "perpendicular to c": 0.091}, "P": {"c": 0.121, "perpendicular to c": 0.085}}}, "ground_state": {"method": "r²SCAN+rVV10", "program": "dft", "energy_above_hull_meV_per_atom": 53, "magnetic_order": "none"}, "notes_on_the_results": {"notes": ["The zone's boundary is listed only where a wave doubles the cell. The softest mode there has 38% of its kinetic energy on As, 37% on Ge, 13% on P and 12% on Si, and moves the atoms mostly perpendicular to c.", "The remaining notes are on the crystal's structure and ground state.", "In r²SCAN+rVV10, a gap as narrow as this crystal's is often half the real one, or less."]}, "run_times": {"this_property": ["r²SCAN+rVV10 single point, 9 runs (4 atoms, 576 k-points): 11 to 51 s each on 4 vCPUs, summing to 3.6 min.", "r²SCAN+rVV10 single point, 48 runs: from 6 s to 38 s (both of those: 8 atoms, 288 k-points) on 16 vCPUs, summing to 13 min.", "r²SCAN DFPT permittivity and Born charges with their ground state (4 atoms, 243 k-points, further k-points of its own for the field's response): 2.1 min on 4 vCPUs (Intel Xeon).", "phonopy, phonon spectrum and thermal properties from given force constants (4 atoms): 2 s on 4 vCPUs (AMD EPYC).", "phonopy, phonon density of states from given force constants (4 atoms): 2 s on 4 vCPUs (AMD EPYC).", "phonopy, phonon dispersion from given force constants (4 atoms): 3 s on 4 vCPUs (AMD EPYC).", "Together these used 3.8 vCPU-hours."]}}